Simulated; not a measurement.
{"formula": "CsCdUI6", "space_group": "P312", "property": "effective masses", "method": {"name": "r²SCAN+U without spin–orbit coupling or phonons, as the bare bands' conductivity masses, averaged over each edge's carriers at 300 K", "program": "The DFT code and BoltzTraP2 26.3.1"}, "notes": ["A carrier's mass is the harmonic mean over directions.", "The distance to the next band is the least at one k-point, among the states within 0.1 eV of the edge.", "A density-of-states mass is that of one band with both spins which would hold as many carriers.", "Spin–orbit coupling splits a degenerate valence top, and can make the holes' density-of-states mass lighter.", "The moments are held in their order, which a real crystal may have lost at 300 K. Another order, even of nearly the same energy, can halve or double a heavy mass.", "Values are capped at 50 mₑ. A heavier mass is only rough, and the interpolation's noise can make it far too light.", "These masses can depend strongly on the U, and with the same U two codes differed by a quarter in one of our tests. Real carriers in such a crystal may hop as small polarons, which are left out.", "In reality an actinide's 5f bands are much changed by spin–orbit coupling and by correlation, which are left out, so the figures for any edge that is made of them are only a rough guide.", "The remaining notes are on the crystal's structure and ground state.", "The ground state's moments on uranium are the spins alone, without the orbital moments that spin–orbit coupling brings. The real moments on uranium, and their order, may be quite different, or they may vanish.", "In our tests on UO₂, CeO₂ and CeF₃, the gap in r²SCAN+U was about 1 to 3 eV too narrow (against the measured gaps in Chen and Kaltsoyannis, J. Phys. Chem. C 126, 11426, 2022; Lukens et al., Chemical Science, 2023; and Itoh et al., Journal of Luminescence, 2009).", "With spin–orbit coupling a gap in r²SCAN+U is usually too narrow, so it needn't be nearer the real one than the gap without.", "r²SCAN+U can choose the wrong magnetic order, or give one to a crystal that really has none."], "caution": "Some of these results are doubtful; see the notes after them.", "structure": {"cell": {"a": 7.926, "c": 8.707}, "sites": [["Cs", "1a", 0, 0, 0], ["Cd", "1d", "1/3", "2/3", 0.5], ["U", "1f", "2/3", "1/3", 0.5], ["I", "6l", 0.013, 0.3719, 0.2956]], "relaxed_in": "r²SCAN+U (U = 1 eV on uranium)", "starting_structure": "a calculated one from the Alexandria database"}, "values": {"electron_mass_mₑ": 1.1, "electron_masses_by_direction_mₑ": {"in the ab plane": 0.93, "along c": 1.9}, "electron_density_of_states_mass_mₑ": 0.63, "effective_density_of_conduction_states_at_300_K_per_cm3": 1.3e+19, "conduction_bottom_at": "Γ", "distance_to_the_next_conduction_band_of_its_spin_eV": 0.97, "distance_to_the_conduction_bottom_of_the_other_spin_eV": 0.11, "hole_mass_mₑ": "over 50", "hole_masses_by_direction_mₑ": {"in the ab plane": "over 50", "along c": "over 50"}, "hole_density_of_states_mass_mₑ": 22, "effective_density_of_valence_states_at_300_K_per_cm3": 2.5e+21, "valence_top_at": "A", "distance_to_the_next_valence_band_of_its_spin_eV": 0.0, "distance_to_the_valence_top_of_the_other_spin_eV": 1.47}, "ground_state": {"method": "r²SCAN+U", "program": "dft", "energy_above_hull_meV_per_atom": 31, "magnetic_order": "ferromagnetic", "kind_of_order_is_decided_in_this_method": false}, "notes_on_the_results": {"notes": ["The valence band comes within 0.02 eV of its top at Γ too.", "Holes, whose edge lies at A: 100 mₑ in the ab plane and 600 along c, with a harmonic mean of 140. Their band comes within 0.02 eV of that edge at Γ, where the gap counts as direct. Their density-of-states mass, that of one band with both spins which would hold as many carriers as all their valleys do, is 21.5 mₑ. Two bands of one spin meet at the edge, to within 5 meV. The other spin's edge lies about 1.47 eV lower.", "A check of the slopes at some points suggests that the interpolation makes the holes about 8% too heavy.", "The remaining notes are on the crystal's structure and ground state.", "The magnetic order is undecided, since the lowest states are too close to rank with confidence. The spins lie 7.9 Å or more apart and hardly couple, so they would be paramagnetic at all but the lowest temperatures."], "on_the_method": {"known_error": "We have no test on magnets or on bands as narrow as its holes', whose masses depend strongly on the functional and the U, and whose real carriers often hop as small polarons."}}, "run_times": {"this_property": ["r²SCAN+U single point with band energies, 5 runs (9 atoms, 96 k-points, spin-polarised): from 24 s (bands at 24 k-points) to 4.1 min (bands at 320 k-points) on 16 vCPUs, summing to 8.6 min.", "r²SCAN+U single point with band energies (9 atoms, 96 k-points, bands at 1 k-point, spin-polarised): 3.6 min on 4 vCPUs (Intel Xeon).", "BoltzTraP2, band interpolation and Boltzmann transport (9 atoms, 5 bands, 108 irreducible k-points): 3 s on 4 vCPUs (Intel Xeon).", "Together these used 2.5 vCPU-hours."]}}